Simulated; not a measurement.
{"formula": "CuMg5O6", "space_group": "C2/m", "property": "orbital make-up of the electronic states", "method": {"name": "r²SCAN, with Löwdin's projections of the states", "program": "our DFT code", "known_error": "In our tests on 61 crystals, our DFT code and VASP agreed within 0.05 eV on a centre and 1 point on a share nine times in ten, but another choice of orbitals often changes a share by 10 to 60% of itself, and typically moves a centre by 0.1 eV, or by 0.3 for an early metal's d and 0.7 for a metal's p."}, "notes": ["Our DFT code projects the states on free atoms' orbitals, made orthogonal by Löwdin's method, and our own script averages over energy, so counts and shares are approximate.", "A shell's centre is the mean energy of the middle 80% of its filled states, over all its element's atoms, and its marks are the means around their 10% and 90% points. Its count includes its share of the bonds, so a formally empty shell has one too.", "What a shell has below the lowest energy that is counted, as in the 2s bands of N, O and F, is left out, so its count can be short.", "Energies are from the valence-band top, and states are counted down to −12 eV. A shell may have gaps between its marks, so its centre is a mean and needn't be a level. Weight in a distant band can pull a mark far out, and the centre too.", "The shares of the highest filled and the lowest empty state are means over any states that are degenerate with them. Those within 0.3 eV can differ, since a flatter band nearby can outweigh that state.", "The rest of the states lies in shells that aren't named, such as most elements' outer s, or in no orbital, as between the atoms. Most metals' empty p shells aren't projected on, so their neighbours' counts and shares take in part of that weight.", "The remaining notes are on the crystal's structure and ground state.", "r²SCAN can choose the wrong magnetic order, or give one to a crystal that really has none."], "caution": "The crystal's structure or ground state is in some doubt; see the notes after the results.", "structure": {"cell": {"a": 5.244, "b": 8.795, "c": 5.247, "beta": 112.06}, "sites": [["Cu", "2a", 0, 0, 0], ["Mg", "2d", 0, 0.5, 0.5], ["Mg", "4g", 0, 0.3356, 0], ["Mg", "4h", 0, 0.1631, 0.5], ["O", "4i", 0.266, 0, 0.7349], ["O", "8j", 0.2433, 0.1667, 0.2465]], "relaxed_in": "r²SCAN", "starting_structure": "a calculated one from the Alexandria database"}, "values": {"filled_shells": {"Cu 3d": {"electrons_per_atom": 9.3, "centre_eV": -2.4, "lower_mark_eV": -4.8, "upper_mark_eV": -0.6}, "O 2p": {"electrons_per_atom": 5.5, "centre_eV": -3.3, "lower_mark_eV": -5.4, "upper_mark_eV": -1.6}}, "shares_within_0.3_eV_of_the_valence_band_top_percent": {"Cu 3d": 59, "O 2p": 38, "the rest": 4}, "shares_within_0.3_eV_of_the_conduction_band_bottom_percent": {"Cu 3d": 63, "O 2p": 33, "the rest": 5}, "shares_of_the_highest_filled_state_percent": {"Cu 3d": 58, "O 2p": 39, "the rest": 3}, "shares_of_the_lowest_empty_state_percent": {"Cu 3d": 64, "O 2p": 30, "the rest": 6}}, "ground_state": {"method": "r²SCAN", "program": "our DFT code", "energy_above_hull_meV_per_atom": 42, "magnetic_order": "antiferromagnetic"}, "notes_on_the_results": {"notes": ["The remaining notes are on the crystal's structure and ground state.", "Without a U, the gap in r²SCAN of a compound with moments on an open d shell can be several times too narrow."]}, "run_times": {"this_property": ["Our DFT code, r²SCAN single point with density of states (24 atoms, 108 k-points, 1,014-point k-mesh for the density of states, spin-polarised): 38 s on 16 vCPUs (AMD EPYC)."]}}